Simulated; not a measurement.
{"formula": "Ge7Si9", "space_group": "P1", "property": "band gap", "method": {"name": "HSE06, without phonons or spin–orbit coupling, but for the values that name the coupling", "program": "dft", "known_error": "In our tests on 150 semiconductors to which it gave 1 to 4 eV, HSE06 missed the measured gap by 0.3 eV on average, and was up to about 1 eV too narrow in ionic ones."}, "notes": ["In our tests on 16 gaps under 4 eV, HSE06 with the coupling was 0.2 eV narrower than measured on average, and it can be 1 eV narrower in an ionic crystal.", "Coordinates of k are in the reciprocal axes of the conventional cell."], "structure": {"cell": {"a": 7.828, "b": 7.829, "c": 11.069, "alpha": 89.99, "beta": 90, "gamma": 90}, "sites": [["Ge", "1a", 0, 0, 0], ["Ge", "1a", 0.0006, 0.0043, 0.5034], ["Ge", "1a", 0.0023, 0.7458, 0.6272], ["Ge", "1a", 0.2457, 0.7484, 0.2486], ["Ge", "1a", 0.2487, 0.4961, 0.377], ["Ge", "1a", 0.2521, 0.0038, 0.3738], ["Ge", "1a", 0.4963, 0.2509, 0.6256], ["Ge", "1a", 0.4981, 0.0045, 0.9979], ["Ge", "1a", 0.4991, 0.7458, 0.122], ["Ge", "1a", 0.7452, 0.7487, 0.7531], ["Ge", "1a", 0.7463, 0.0005, 0.3769], ["Ge", "1a", 0.7481, 0.2548, 0.2487], ["Ge", "1a", 0.7524, 0.2514, 0.7525], ["Ge", "1a", 0.7525, 0.7451, 0.2507], ["Si", "1a", 0.0004, 0.4999, 0.9997], ["Si", "1a", 0.002, 0.2535, 0.1246], ["Si", "1a", 0.0018, 0.2542, 0.6276], ["Si", "1a", 0.2462, 0.2519, 0.7518], ["Si", "1a", 0.2485, 0.0005, 0.8713], ["Si", "1a", 0.2491, 0.4995, 0.8754], ["Si", "1a", 0.2499, 0.2517, 0.2468], ["Si", "1a", 0.2525, 0.7482, 0.7522], ["Si", "1a", 0.4959, 0.2542, 0.124], ["Si", "1a", 0.4958, 0.749, 0.6252], ["Si", "1a", 0.4977, 0.4958, 0.9977], ["Si", "1a", 0.4976, 0.9974, 0.5027], ["Si", "1a", 0.5007, 0.5025, 0.5011], ["Si", "1a", 0.749, 0.4989, 0.8796], ["Si", "1a", 0.7496, 0.001, 0.8756], ["Si", "1a", 0.7494, 0.4993, 0.3797], ["Si", "1a", 0.9974, 0.496, 0.5017], ["Si", "1a", 0.9991, 0.7463, 0.1227]], "relaxed_in": "r²SCAN", "starting_structure": "a calculated one from the Open Quantum Materials Database"}, "values": {"band_gap_eV": 1.02, "gap_type": "indirect", "valence_top_at": "Γ", "conduction_bottom_at": "zone-boundary point k = (0, 0, 0.5)", "least_direct_gap_eV": 1.12, "least_direct_gap_at": "Γ", "band_gap_with_spin_orbit_eV": 0.97}, "ground_state": {"method": "r²SCAN", "program": "dft", "energy_above_hull_meV_per_atom": 9, "band_gap_eV": 0.68, "magnetic_order": "none"}, "notes_on_the_results": {"notes": ["At their nearest, the two edges' k-points lie 0.28 Å⁻¹ apart.", "The gap with spin–orbit coupling is HSE06's, less the 0.05 eV that the coupling takes from the gap in r²SCAN on this structure."]}, "run_times": {"this_property": ["HSE06 single point with band energies (32 atoms, 18 k-points, bands at 7 k-points): 56 s on 32 vCPUs (AMD EPYC).", "r²SCAN+SOC single point with band energies (32 atoms, 24 k-points, with a search for the band edges over many further k-points): 3.6 min on 16 vCPUs (AMD EPYC).", "Together these used 88 vCPU-minutes.", "Of these, the runs added for a study of the band edges with spin–orbit coupling (methods run: r²SCAN+SOC) used 58 vCPU-minutes.", "A calculation may also rest on runs that weren't added for it."]}}